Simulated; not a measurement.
{"series": "Ions by the loss of H from CHIX2, in the gas", "what_changes": "the ligand X", "about": "These values are gathered from the members' own records, and the series may have further members that aren't given here. A pair of members is compared in the methods that have both. The methods disagree on it if two put it in opposite orders, each by more than any stated margin, and it's otherwise too close to tell if one is within that margin. Signs are counted likewise. A percentage is null where the mean size is within the margin. Agreement between methods doesn't show that they're right.", "quantities": [{"quantity": "the threshold at 0 K of dissociative attachment, with the electron on what is lost, in eV", "methods_and_checks": ["A threshold is the least energy that an electron has to bring for the parts at rest, with no barrier or resonance calculated, and a negative one means that the step gives out energy. Single points in PySCF, in a triple-zeta basis with diffuse functions (quadruple zeta for CCSD(T)), on ωB97X-D3(BJ) structures, with a shared spin–orbit shift and, unless the value is vertical, zero-point energy. A member may never have been made. Each ion has the lowest form that any start reached. Other isomers weren't searched for, and may lie lower. Thresholds of attachment aren't checked against measurements."], "members": [{"member": "e⁻ + CHF2I → CF2I + H⁻ (X = F)", "ωB97M-V": 3.41, "PBE0-D3(BJ)": 3.41, "r²SCAN-D4": 3.25, "B2GP-PLYP-D3(BJ)": 3.57, "CCSD(T)": 3.46}, {"member": "e⁻ + CHCl2I → CCl2I + H⁻ (X = Cl)", "ωB97M-V": 3.15, "PBE0-D3(BJ)": 3.13, "r²SCAN-D4": 2.97, "B2GP-PLYP-D3(BJ)": 3.31, "CCSD(T)": 3.2}], "agreement": {"margin": 0.05, "all methods": {"on_each_member's_sign": {"agree": 2, "disagree": 0}, "on_each_pair's_order": {"agree": 1, "disagree": 0}}, "PBE0-D3(BJ) against ωB97M-V": {"on_each_member's_sign": {"agree": 2, "disagree": 0}, "on_each_pair's_order": {"agree": 1, "disagree": 0}, "mean_difference": -0.01, "mean_absolute_difference_as_percent_of_the_mean_size": 0.3, "mean_absolute_difference_in_changes_between_members_as_percent_of_their_mean_size": 7.7}, "r²SCAN-D4 against ωB97M-V": {"on_each_member's_sign": {"agree": 2, "disagree": 0}, "on_each_pair's_order": {"agree": 1, "disagree": 0}, "mean_difference": -0.17, "mean_absolute_difference_as_percent_of_the_mean_size": 5.2, "mean_absolute_difference_in_changes_between_members_as_percent_of_their_mean_size": 7.7}, "B2GP-PLYP-D3(BJ) against ωB97M-V": {"on_each_member's_sign": {"agree": 2, "disagree": 0}, "on_each_pair's_order": {"agree": 1, "disagree": 0}, "mean_difference": 0.16, "mean_absolute_difference_as_percent_of_the_mean_size": 4.9, "mean_absolute_difference_in_changes_between_members_as_percent_of_their_mean_size": 0.0}, "CCSD(T) against ωB97M-V": {"on_each_member's_sign": {"agree": 2, "disagree": 0}, "on_each_pair's_order": {"agree": 1, "disagree": 0}, "mean_difference": 0.05, "mean_absolute_difference_as_percent_of_the_mean_size": 1.5, "mean_absolute_difference_in_changes_between_members_as_percent_of_their_mean_size": 0.0}}}, {"quantity": "the threshold at 0 K of dissociative ionisation, in eV", "methods_and_checks": ["A threshold is the least energy that an electron has to bring for the parts at rest, with no barrier or resonance calculated, and a negative one means that the step gives out energy. Single points in PySCF, in a triple-zeta basis with diffuse functions (quadruple zeta for CCSD(T)), on ωB97X-D3(BJ) structures, with a shared spin–orbit shift and, unless the value is vertical, zero-point energy. A member may never have been made. Each ion has the lowest form that any start reached. Other isomers weren't searched for, and may lie lower. The check that follows covers only the members that are marked as within it. On 16 measured thresholds of dissociative ionisation (of halomethanes, three hydrides and three carbonyls), ωB97M-V is off by a mean of 0.25 eV (2.1%), which passes the limit of 3% that was set beforehand, as do its trends."], "members": [{"member": "e⁻ + CHF2I → CF2I⁺ + H + 2 e⁻ (X = F)", "note": "It's within the check.", "ωB97M-V": 12.19, "PBE0-D3(BJ)": 12.14, "r²SCAN-D4": 12.1, "B2GP-PLYP-D3(BJ)": 12.16, "CCSD(T)": 12.26}, {"member": "e⁻ + CHCl2I → CCl2I⁺ + H + 2 e⁻ (X = Cl)", "note": "It's within the check.", "ωB97M-V": 11.7, "PBE0-D3(BJ)": 11.55, "r²SCAN-D4": 11.45, "B2GP-PLYP-D3(BJ)": 11.57, "CCSD(T)": 11.73}], "agreement": {"margin": 0.05, "all methods": {"on_each_member's_sign": {"agree": 2, "disagree": 0}, "on_each_pair's_order": {"agree": 1, "disagree": 0}}, "PBE0-D3(BJ) against ωB97M-V": {"on_each_member's_sign": {"agree": 2, "disagree": 0}, "on_each_pair's_order": {"agree": 1, "disagree": 0}, "mean_difference": -0.1, "mean_absolute_difference_as_percent_of_the_mean_size": 0.8, "mean_absolute_difference_in_changes_between_members_as_percent_of_their_mean_size": 20.4}, "r²SCAN-D4 against ωB97M-V": {"on_each_member's_sign": {"agree": 2, "disagree": 0}, "on_each_pair's_order": {"agree": 1, "disagree": 0}, "mean_difference": -0.17, "mean_absolute_difference_as_percent_of_the_mean_size": 1.4, "mean_absolute_difference_in_changes_between_members_as_percent_of_their_mean_size": 32.7}, "B2GP-PLYP-D3(BJ) against ωB97M-V": {"on_each_member's_sign": {"agree": 2, "disagree": 0}, "on_each_pair's_order": {"agree": 1, "disagree": 0}, "mean_difference": -0.08, "mean_absolute_difference_as_percent_of_the_mean_size": 0.7, "mean_absolute_difference_in_changes_between_members_as_percent_of_their_mean_size": 20.4}, "CCSD(T) against ωB97M-V": {"on_each_member's_sign": {"agree": 2, "disagree": 0}, "on_each_pair's_order": {"agree": 1, "disagree": 0}, "mean_difference": 0.05, "mean_absolute_difference_as_percent_of_the_mean_size": 0.4, "mean_absolute_difference_in_changes_between_members_as_percent_of_their_mean_size": 8.2}}}, {"quantity": "the threshold at 0 K of dissociative attachment, with the electron on what remains, in eV", "methods_and_checks": ["A threshold is the least energy that an electron has to bring for the parts at rest, with no barrier or resonance calculated, and a negative one means that the step gives out energy. Single points in PySCF, in a triple-zeta basis with diffuse functions (quadruple zeta for CCSD(T)), on ωB97X-D3(BJ) structures, with a shared spin–orbit shift and, unless the value is vertical, zero-point energy. A member may never have been made. Each ion has the lowest form that any start reached. Other isomers weren't searched for, and may lie lower. Thresholds of attachment aren't checked against measurements."], "members": [{"member": "e⁻ + CHF2I → CF2I⁻ + H (X = F)", "ωB97M-V": 1.62, "PBE0-D3(BJ)": 1.74, "r²SCAN-D4": 1.63, "B2GP-PLYP-D3(BJ)": 1.71, "CCSD(T)": 1.69}, {"member": "e⁻ + CHCl2I → CCl2I⁻ + H (X = Cl)", "ωB97M-V": 1.77, "PBE0-D3(BJ)": 1.7, "r²SCAN-D4": 1.54, "B2GP-PLYP-D3(BJ)": 1.72, "CCSD(T)": 1.69}], "agreement": {"margin": 0.05, "all methods": {"on_each_member's_sign": {"agree": 2, "disagree": 0}, "on_each_pair's_order": {"agree": 0, "disagree": 1}}, "PBE0-D3(BJ) against ωB97M-V": {"on_each_member's_sign": {"agree": 2, "disagree": 0}, "on_each_pair's_order": {"agree": 0, "disagree": 0, "too_close_to_tell": 1}, "mean_difference": 0.025, "mean_absolute_difference_as_percent_of_the_mean_size": 5.6, "mean_absolute_difference_in_changes_between_members_as_percent_of_their_mean_size": 126.7}, "r²SCAN-D4 against ωB97M-V": {"on_each_member's_sign": {"agree": 2, "disagree": 0}, "on_each_pair's_order": {"agree": 0, "disagree": 1}, "mean_difference": -0.11, "mean_absolute_difference_as_percent_of_the_mean_size": 7.1, "mean_absolute_difference_in_changes_between_members_as_percent_of_their_mean_size": 160.0}, "B2GP-PLYP-D3(BJ) against ωB97M-V": {"on_each_member's_sign": {"agree": 2, "disagree": 0}, "on_each_pair's_order": {"agree": 0, "disagree": 0, "too_close_to_tell": 1}, "mean_difference": 0.02, "mean_absolute_difference_as_percent_of_the_mean_size": 4.1, "mean_absolute_difference_in_changes_between_members_as_percent_of_their_mean_size": 93.3}, "CCSD(T) against ωB97M-V": {"on_each_member's_sign": {"agree": 2, "disagree": 0}, "on_each_pair's_order": {"agree": 0, "disagree": 0, "too_close_to_tell": 1}, "mean_difference": -0.005, "mean_absolute_difference_as_percent_of_the_mean_size": 4.4, "mean_absolute_difference_in_changes_between_members_as_percent_of_their_mean_size": 100.0}}}]}